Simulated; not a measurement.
{"molecule": "SiH3(NEtMe)", "what": "The cross section and rate for the ionisation of (ethylmethylamino)silane by electrons, with its polarisability, in the gas", "formula": "C3H11NSi", "ligands": {"NEtMe": "ethylmethylamido"}, "about": "Each species is calculated as one molecule in vacuum, in its lowest form found. Molecules are chosen to fill series, and some have never been made.", "series": ["The ions of Si(NEtMe)X3, in the gas", "The ions of SiH3X, in the gas"], "method": {"structure": "The lowest form found of the neutral, a singlet, from starts that the learned potential OrbMol-v2 proposed. It was relaxed in ωB97X-D3(BJ), in PySCF.", "cross_section": "The binary-encounter-Bethe (BEB) model of Kim and Rudd (Phys. Rev. A 50, 3954), a formula with no fitted constant, on the binding and kinetic energies of Hartree–Fock orbitals from PySCF 2.15.1. Those are in def2-TZVP. The level with the largest share (99%) of the orbital that ωB97X-D3(BJ)'s ion lacks is moved to ωB97M-V's vertical ionisation energy, as is any that lies above that, and the others keep Hartree–Fock's energies, which are often too deep. The rates depend strongly on those levels, so they're rougher than the peak. It's the total over all the ions that a collision gives, but leaves out excitation followed by autoionisation. Orbitals of like energies are listed together. Atoms beyond Ne have that basis uncontracted, and SBKJC core potentials, after Huo and Kim (Chem. Phys. Lett. 319, 576). Ionisation from those cores is left out.", "on_G₀W₀'s_levels": "The same sum, on ωB97X-D3(BJ)'s orbitals in that basis, with their binding energies from PySCF's G₀W₀ (density-fitted, by analytic continuation), and with no level moved. Each estimates a band of the photoelectron spectrum, without spin–orbit coupling, though beyond about 20 eV a real band often breaks up into satellites. Levels that DFT puts deeper than 40 eV only keep DFT's energies, and are marked so. A level's make-up is Löwdin's, in the free atoms' orbitals.", "dipole_and_polarisability": "ωB97M-V without its VV10 term, in PySCF, with all electrons in x2c-TZVPPall and diffuse functions. The polarisability is the electronic part alone, from the dipole in small static fields."}, "checks_against_measurements": ["On 13 measured peak cross sections of main-group molecules (etchants, CO2 and halides of Si, Ga, Ge and Sn), BEB on Hartree–Fock's levels is off by a mean of 1.54 Å² (20.6%), and it misses the limits that were set beforehand (20% in values, 50% in their differences, and 85% of those with the right sign). Its mean signed error is -9.8%, and its largest is 3.71 Å². Its differences between related molecules are 38% off, and 10 of the 11 that are clearly not zero have the right sign. On those 13, BEB on G₀W₀'s levels is off by 22.7%, and misses the limits too. On 7 more (alcohols, oxides of nitrogen and C2H2), which are too few to judge, the two are off by 12.5% and 20.6%, or 16.1% and 19.5% with a rough value for SiMe4.", "The rates, and the cross sections away from the peak, aren't checked.", "On 240 measured photoelectron bands up to 20 eV, of 50 small closed-shell molecules with no metal (matched in order), G₀W₀ is off by a mean of 0.24 eV (1.6%) and at most 1.0 eV, which passes the limit of 3% that was set beforehand. On 58 measured first bands of closed shells, many with heavy atoms, G₀W₀ is off by a mean of 0.15 eV (1.3%) and at most 0.5 eV, which passes the limit of 3% that was set beforehand. Radicals' aren't checked.", "On 16 measured polarisabilities (of hydrides, halides, three metallocenes and OsO4), ωB97M-V is off by a mean of 0.31 Å³ (3.6%), which passes the limit of 6% that was set beforehand, as do its trends. It had no case like this one, so this counts as unchecked."], "vertical_ionisation_energy_eV": {"ωB97M-V": 8.41, "PBE0-D3(BJ)": 8.22, "r²SCAN-D4": 8.11, "B2GP-PLYP-D3(BJ)": 8.39, "CCSD(T)": 8.49}, "Hartree–Fock_orbitals_[binding_eV,kinetic_eV,electrons]": [[9.6, 40.9, 2, "moved to the ionisation energy"], [12.7, 21.8, 2], [12.9, 17.1, 2], [13.0, 28.0, 2], [13.5, 32.7, 2], [14.1, 30.9, 2], [15.0, 28.9, 4], [16.3, 29.7, 2], [16.9, 21.6, 2], [17.2, 28.2, 2], [19.4, 21.7, 2], [22.3, 33.2, 2], [24.7, 36.5, 2], [27.4, 36.9, 2], [32.6, 45.5, 2], [305.9, 436.0, 6], [422.7, 601.8, 2]], "BEB_cross_section_Å²": {"10 eV": 0.275, "12 eV": 0.615, "15 eV": 1.76, "20 eV": 4.92, "30 eV": 9.75, "50 eV": 13.7, "70 eV": 14.4, "100 eV": 14.0, "200 eV": 10.9, "500 eV": 6.34, "1000 eV": 3.82}, "its_peak": {"eV": 72, "Å²": 14.4}, "BEB_rate_coefficient_for_Maxwellian_electrons_m³_per_s": {"kT = 2 eV": {"value": 3.9e-16, "with_the_methods'_highest_and_lowest_ionisation_energies": [3.7e-16, 4.5e-16]}, "kT = 3 eV": {"value": 2.8e-15, "with_the_methods'_highest_and_lowest_ionisation_energies": [2.8e-15, 3.1e-15]}, "kT = 5 eV": {"value": 1.8e-14, "with_the_methods'_highest_and_lowest_ionisation_energies": [1.8e-14, 1.9e-14]}, "kT = 10 eV": {"value": 9.7e-14, "with_the_methods'_highest_and_lowest_ionisation_energies": [9.7e-14, 9.9e-14]}}, "on_G₀W₀'s_levels": {"G₀W₀_levels_[binding_eV,kinetic_eV,electrons,make-up]": [[8.7, 42.0, 2, "66% N 2p, 23% H 1s"], [12.3, 25.5, 4, "47% H 1s, 22% C 2p"], [12.4, 17.3, 2, "54% H 1s, 34% Si 3p"], [12.8, 32.7, 2, "42% C 2p, 36% H 1s"], [13.3, 31.5, 2, "61% C 2p, 29% H 1s"], [14.2, 29.6, 4, "54% C 2p, 31% H 1s"], [15.1, 29.9, 2, "53% C 2p, 21% H 1s"], [15.9, 22.4, 2, "41% C 2p, 34% H 1s"], [16.0, 29.1, 2, "52% C 2p, 21% H 1s"], [17.9, 23.2, 2, "34% H 1s, 23% C 2p"], [20.1, 32.5, 2, "28% H 1s, 23% C 2s"], [22.0, 37.4, 2, "37% C 2s, 30% H 1s"], [24.1, 38.0, 2, "53% C 2s, 26% H 1s"], [27.9, 46.1, 2, "43% N 2s, 26% C 2s"], [279.9, 435.5, 6, "99% C 1s", "DFT's"], [391.7, 601.4, 2, "100% N 1s", "DFT's"]], "BEB_cross_section_Å²": {"10 eV": 0.197, "12 eV": 0.509, "15 eV": 2.06, "20 eV": 5.7, "30 eV": 11.0, "50 eV": 15.0, "70 eV": 15.7, "100 eV": 15.1, "200 eV": 11.8, "500 eV": 6.79, "1000 eV": 4.08}, "its_peak": {"eV": 70, "Å²": 15.7}, "BEB_rate_coefficient_for_Maxwellian_electrons_m³_per_s": {"kT = 2 eV": 3.8e-16, "kT = 3 eV": 3.1e-15, "kT = 5 eV": 2e-14, "kT = 10 eV": 1.1e-13}, "agreement": "Its first level, at 8.73 eV, is 4% above ωB97M-V's vertical ionisation energy. Its peak is 9% above that on Hartree–Fock's levels, and its rate at kT = 3 eV is 8% above theirs."}, "in_ωB97M-V": {"dipole_moment_D": 1.14, "mean_polarisability_Å³": 11.2}, "atoms_in_ωB97X-D3(BJ)_Å": "Si 0.000 0.000 0.000; H 0.699 -1.293 -0.280; H -0.478 0.524 -1.307; H 0.999 0.917 0.610; C -0.945 -1.561 3.077; C -1.144 -0.156 2.506; N -1.343 -0.106 1.064; C -2.614 -0.626 0.593; H -1.820 -2.203 2.887; H -0.066 -2.047 2.623; H -0.790 -1.522 4.167; H -0.267 0.466 2.753; H -2.012 0.325 2.996; H -2.725 -1.718 0.733; H -3.449 -0.133 1.124; H -2.732 -0.415 -0.481", "run_times": ["ωB97X-D3(BJ) relaxations of a neutral species, with its vibrations, and its single points in four functionals and with spin–orbit coupling, and its ions at that structure, its Hartree–Fock orbitals and its dipole in small fields, in PySCF (16 atoms): 417 s on 4 vCPUs (AMD EPYC).", "ωB97X-D3(BJ) single points of a neutral and its cation, with the neutral's Hartree–Fock orbitals and G0W0 levels, in PySCF (16 atoms): 88 s on 4 vCPUs (AMD EPYC)."]}